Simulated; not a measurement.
{"formula": "PrMn4Al8", "space_group": "I4/mmm", "property": "surface energy and work function", "of": {"face": "(1 1 0)", "terminations": ["2 Al, with 2 Al at 0.76 Å and 2 Mn at 1.75 Å beneath it as cut", "PrMn2, with 2 Al at 1.43 Å beneath it as cut"]}, "method": {"name": "r²SCAN on a slab", "program": "our DFT code", "known_error": "In our r²SCAN tests on four faces of Fe and Ni, work functions were 0.25 to 1.0 eV too low, and Fe's mean surface energy matched measurement; other magnets' are untested."}, "notes": ["The slab was started in the crystal's magnetic order, and no other was tried at the face.", "The surface stress is rough: in our test on one face of a metal, it went from 0.8 to 1.9 N/m with the mesh and the thickness.", "The moments are sizes, for each element's outermost atoms, however deep those lie. Each is within a sphere whose radius is about 0.4 of its atom's shortest bond, so a change in that bond at the face changes the value by that alone.", "The cut breaks 24.5 Mn–Al (2.60 to 2.73 Å), 18.4 Pr–Al (3.10 to 3.27 Å), 6.1 Al–Al (2.86 Å) and 6.1 Pr–Mn (3.43 Å) bonds per nm², for the two new faces together.", "The slab's two sides differ, so its energy and stress are their means, and any pair of numbers is in the order of the terminations.", "The slab is bare and stoichiometric. A learned potential (PET-OMat) chose its cut and starting positions, from which r²SCAN relaxed it, with its middle held. A reconstruction may have been missed, and no other thickness was tried.", "The remaining notes are on the crystal's structure and ground state.", "Pr is calculated as trivalent, with its 4f electrons held in the core, so their moment and levels are left out. Its PAW file is pslibrary's, regenerated with an added f projector that was set by agreement with VASP.", "A non-collinear magnetic order, of which none was calculated, may be lower.", "r²SCAN can give a metal moments that are too large, or that the real one lacks, and can choose the wrong order."], "caution": "The crystal's structure or ground state is in some doubt; see the notes after the results.", "structure": {"cell": {"a": 8.999, "c": 5.128}, "sites": [["Pr", "2a", 0, 0, 0], ["Mn", "8f", 0.25, 0.25, 0.25], ["Al", "8i", 0.345, 0, 0], ["Al", "8j", 0.2753, 0.5, 0]], "relaxed_in": "r²SCAN", "starting_structure": "a calculated one from the Materials Project", "slab": {"atoms": 52, "thickness_A": 12.7, "surface_cell": {"a": 5.13, "b": 12.73, "gamma": 90.0}}}, "values": {"mean_surface_energy_J_per_m2": 1.59, "work_function_eV": [4.05, 3.45], "mean_tensile_surface_stress_averaged_over_directions_N_per_m": 0.7, "outer_atoms_move_out_from_slab_middle_A": [{"Al": -0.12}, {"Mn": 0.07, "Pr": -0.01}], "moment_within_spheres_of_topmost_atoms_μB": [{"Mn": 2.94}, {"Mn": 3.87}], "their_moment_within_spheres_in_the_crystal_μB": [{"Mn": 2.89}, {"Mn": 2.89}]}, "ground_state": {"method": "r²SCAN", "program": "our DFT code", "energy_above_hull_meV_per_atom": 14, "magnetic_order_without_4f_moments": "antiferromagnetic"}, "notes_on_the_results": {"notes": ["Another cut of this face gives 1.7 J/m².", "The remaining notes are on the crystal's structure and ground state.", "Against the structure on which the magnetic orders were first compared, the lowest one's relaxation strains the crystal by up to 2.0% and shifts atoms by up to 0.04 Å."]}, "run_times": {"this_property": ["The learned potential PET-OMat, first guess at the structure, which DFT may not use (26 atoms): 7 s on 4 vCPUs (Intel Xeon).", "The learned potential PET-OMat, screening and relaxations of candidate slabs, 4 runs: from 58 s (at most 96 atoms, 1 face) to 3.4 min (at most 191 atoms, 6 faces) on 16 vCPUs (AMD EPYC), summing to 8.5 min.", "Our DFT code, r²SCAN relaxation in a fixed cell, 5 runs (spin-polarised, cell with vacuum): from 95 s (52 atoms, 24 k-points, 5 steps) to 4.9 min (78 atoms, 20 k-points, 5 steps) on 16 vCPUs (AMD EPYC), summing to 16 min.", "Our DFT code, r²SCAN single point, 8 runs (spin-polarised): from 79 s (26 atoms, 616 k-points) to 7.6 min (78 atoms, 42 k-points, cell with vacuum) on 16 vCPUs (AMD EPYC), summing to 24 min.", "Together these used 13 vCPU-hours.", "These runs were for 5 cuts of its faces together."]}}